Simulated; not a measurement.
{"material": "amorphous SiO₂/largely crystalline HfO₂ with an oxide layer of 50% Ge and 50% La", "family": "dipole layers between amorphous silica and largely crystalline hafnia", "design": {"dopant": "Ge", "codopant": "La", "share": 50}, "added_cations_1e14_per_cm2": {"Ge": 3.63, "La": 3.63}, "method": "Learned potentials made this structure. NEP89 quenched the two films, and PET-MAD relaxed them, and then, with every mass set to 25 u, melted the middle of the stack at 5000 K, held it at 3200 K for 4.5 ps, cooled it to 1400 K in 9 ps and then to 100 K, and relaxed it. r²SCAN at 500 eV (PAW, Γ point, dipole correction) then relaxed it for up to 12 steps, towards 0.12 eV/Å. Atoms tagged 0 stayed where the potentials put them, and those tagged 2 moved as one body. The undoped stacks' and crystalline oxides' values were calculated beforehand in the DFT code, with the same PAW files. A threshold shift is the vacuum step of a blank, which is the same stack with a layer of HfO₂, less this stack's.", "check_against_measurements": "This method missed its check: for six elements, differences between mean shifts were 0.32 V off, where 0.25 was allowed and predicting no change gives 0.44. That supports a large change's direction, and not its size. The other quantities are unchecked. No measured shift was compared for Ge.", "limits": "There is no silicon channel, gate metal or fixed charge, and the layer was put at the interface by hand. The potentials have no explicit long-range electrostatics. PET-MAD's energies favour large dipoles more than r²SCAN's do, so it probably exaggerates differences between layers. The slab's free faces can set its gap. The melt's height is fixed by an assumed volume for each oxide, which the added thickness mostly repeats.", "note": "This is one small glass. Its step scatters from glass to glass by 0.6 to 1.2 V, depending on the layer, so only the mean of many is a prediction. A state's shares are as the DFT code divides it among the atoms, and another division would give other shares.", "zero_of_the_shifts": "The blank only adds HfO₂ to HfO₂, which should shift nothing, yet its vacuum step lies 0.26 ± 0.05 V from that of the stack with no layer, for an unknown cause. So the zero of these shifts is unsure by about that much, and those from the blank were mostly more negative than the measured ones.", "threshold_shift_of_all_cells_V": {"mean": -0.325, "standard_error": 0.071, "cells": 128, "mean_from_the_stack_with_no_layer": -0.06}, "r2SCAN": {"vacuum_step_hafnia_less_silica_eV": -0.857, "slab_gap_eV": 4.313, "highest_filled_state_shares": {"Si": 0.0, "O": 0.96, "Hf": 0.04, "La": 0.0, "Ge": 0.0}, "lowest_empty_state_shares": {"Si": 0.02, "O": 0.57, "Hf": 0.18, "La": 0.08, "Ge": 0.15}, "threshold_shift_V": -0.651, "largest_force_left_eV_per_angstrom": 0.097, "dopants": {"Ge": {"effective_coordination_number": 3.9, "oxygen_bond_angstrom": 1.749, "share_of_its_oxygens_on_Si": 0.21, "share_of_its_oxygens_on_Hf": 0.43}, "La": {"effective_coordination_number": 5.62, "oxygen_bond_angstrom": 2.4, "share_of_its_oxygens_on_Si": 0.29, "share_of_its_oxygens_on_Hf": 0.53}}, "Si_O_Si_bridges": 44, "oxygens_on_one_Si": 8, "O_O_bonds": 0}, "structure_from_the_learned_potentials": {"cell_angstrom": [10.5, 10.5, 29.0], "elements": "Si O O O O O O Si O Si O O Si O Si Si O O O O O O O Si O Si Si Si O Si O O Si O Si O O O Si Si O O O O O O Si Si O O O O O O Si Si O O O O O Si Si O O O O Si O Si O Si O Hf Hf O Hf Hf Hf O O Hf Hf O O Hf Hf O Hf O O O O O O O Hf O Hf Hf O O O Hf O O O O O O Hf O O Hf O O O Hf O O O Hf O O O Hf O Hf O O O O O O O Hf Hf O Hf Hf O O O O O O O La O La Ge La O Ge O Ge La O O O O O Ge O O O", "tags": "0001010101010001011001101010100111000001011010011110001100101100101111101222212122212212112121222111122122112211111112222221122111212121122121111111111111111111111111", "positions_angstrom": [[4.192, 7.309, 6.162], [10.113, 2.678, 6.838], [5.676, 0.878, 5.04], [3.591, 4.917, 12.111], [7.445, 2.252, 6.545], [5.881, 7.258, 18.897], [2.158, 2.069, 6.316], [2.09, 10.055, 10.526], [2.629, 6.923, 5.934], [9.398, 1.208, 14.878], [1.363, 6.406, 8.262], [2.499, 6.604, 10.409], [7.486, 5.762, 8.496], [6.693, 7.176, 8.383], [5.198, 10.013, 5.859], [7.947, 0.389, 9.612], [8.448, 8.192, 6.295], [7.659, 5.286, 10.028], [9.147, 5.814, 12.211], [10.499, 6.681, 5.894], [5.989, 3.708, 5.172], [3.661, 0.021, 10.745], [1.075, 7.007, 12.931], [3.377, 1.341, 7.112], [1.678, 9.32, 11.907], [1.363, 6.176, 6.634], [8.324, 1.889, 12.089], [5.959, 2.256, 5.922], [1.189, 0.926, 10.352], [1.162, 3.162, 6.998], [6.44, 9.789, 6.88], [6.539, 1.712, 17.784], [1.371, 7.335, 9.56], [8.678, 3.331, 11.402], [8.837, 1.728, 7.142], [5.156, 6.067, 5.802], [8.263, 9.516, 8.698], [6.666, 4.734, 7.542], [5.213, 7.354, 9.0], [8.025, 4.808, 11.55], [4.788, 8.552, 5.256], [2.137, 3.034, 13.321], [4.931, 6.157, 10.097], [4.737, 2.256, 7.022], [6.317, 0.417, 9.921], [1.644, 3.34, 8.553], [6.424, 5.077, 5.948], [5.235, 9.994, 10.77], [8.615, 0.625, 11.072], [3.2, 1.505, 15.244], [9.32, 1.728, 13.357], [8.926, 6.031, 7.813], [8.643, 1.626, 8.75], [3.774, 10.405, 6.528], [2.296, 3.928, 11.986], [2.25, 8.149, 12.866], [4.245, 7.67, 7.759], [7.83, 5.786, 5.447], [5.179, 8.618, 9.964], [1.404, 4.589, 6.311], [0.055, 7.059, 10.467], [0.175, 6.168, 11.837], [8.938, 6.659, 6.302], [8.978, 0.225, 6.53], [8.899, 10.2, 15.178], [2.813, 1.052, 8.609], [6.811, 1.967, 12.555], [2.04, 2.114, 9.588], [2.748, 2.918, 10.796], [3.803, 6.28, 11.264], [3.726, 7.515, 12.347], [8.029, 9.513, 7.088], [2.715, 8.816, 14.232], [9.637, 1.581, 23.534], [4.389, 9.415, 22.433], [0.89, 7.976, 23.957], [6.138, 1.58, 23.534], [1.137, 3.128, 18.285], [9.637, 6.831, 23.533], [4.484, 9.694, 20.239], [2.639, 8.298, 22.14], [7.886, 9.418, 22.436], [2.638, 6.827, 23.53], [4.183, 8.852, 16.517], [0.884, 5.535, 23.899], [0.888, 4.164, 22.431], [9.684, 5.727, 19.788], [7.883, 5.537, 23.906], [6.157, 0.592, 19.792], [3.051, 7.197, 19.022], [7.889, 2.73, 23.96], [9.801, 7.476, 18.378], [6.138, 3.05, 22.144], [5.149, 3.472, 14.726], [7.889, 7.979, 23.96], [4.387, 7.976, 23.959], [7.886, 4.167, 22.434], [2.929, 4.094, 18.483], [7.833, 8.351, 18.734], [7.448, 0.272, 16.524], [7.83, 9.661, 20.339], [2.638, 3.048, 22.139], [4.386, 2.726, 23.958], [4.464, 8.581, 18.42], [7.883, 0.288, 23.908], [9.626, 0.328, 21.949], [6.276, 9.735, 18.187], [7.464, 7.62, 16.724], [0.89, 2.726, 23.958], [2.633, 0.323, 21.948], [2.547, 5.451, 19.868], [7.989, 4.33, 20.221], [4.426, 4.863, 20.408], [2.752, 0.725, 19.778], [4.482, 1.721, 19.599], [2.601, 9.663, 18.495], [7.45, 4.788, 15.355], [0.888, 9.414, 22.432], [9.636, 8.302, 22.145], [6.133, 0.327, 21.948], [0.884, 0.285, 23.901], [4.388, 4.165, 22.431], [2.634, 5.573, 21.947], [5.98, 0.182, 15.22], [0.812, 4.265, 20.254], [6.138, 6.828, 23.533], [6.132, 5.576, 21.947], [6.257, 5.556, 19.841], [0.638, 9.671, 20.255], [0.865, 6.814, 20.362], [4.388, 0.285, 23.904], [1.467, 3.654, 16.208], [6.139, 8.301, 22.145], [9.704, 2.44, 18.379], [9.625, 5.577, 21.947], [7.823, 3.178, 18.413], [9.604, 0.722, 19.772], [9.637, 3.052, 22.145], [2.638, 1.578, 23.531], [1.212, 8.224, 19.049], [4.387, 5.534, 23.903], [6.063, 4.275, 18.306], [0.985, 1.67, 19.921], [8.02, 6.869, 20.099], [0.66, 5.344, 18.095], [5.548, 9.858, 12.339], [9.697, 6.319, 15.604], [4.438, 2.895, 17.218], [0.529, 1.275, 15.164], [2.145, 10.017, 16.137], [1.795, 2.528, 14.971], [5.216, 8.485, 14.416], [8.538, 5.146, 17.849], [0.206, 6.584, 16.951], [5.347, 6.323, 14.494], [6.108, 4.822, 14.199], [4.928, 1.486, 13.464], [1.741, 8.916, 9.381], [1.324, 7.891, 16.911], [8.952, 10.148, 18.121], [2.407, 1.596, 17.836], [0.942, 4.733, 11.658], [8.079, 6.031, 16.352], [7.823, 1.759, 19.995], [8.445, 1.993, 15.965], [6.727, 4.864, 12.525]]}, "structure_after_r2SCAN": {"cell_angstrom": [10.5, 10.5, 29.0], "elements": "Si O O O O O O Si O Si O O Si O Si Si O O O O O O O Si O Si Si Si O Si O O Si O Si O O O Si Si O O O O O O Si Si O O O O O O Si Si O O O O O Si Si O O O O Si O Si O Si O Hf Hf O Hf Hf Hf O O Hf Hf O O Hf Hf O Hf O O O O O O O Hf O Hf Hf O O O Hf O O O O O O Hf O O Hf O O O Hf O O O Hf O O O Hf O Hf O O O O O O O Hf Hf O Hf Hf O O O O O O O La O La Ge La O Ge O Ge La O O O O O Ge O O O", "tags": "0001010101010001011001101010100111000001011010011110001100101100101111101222212122212212112121222111122122112211111112222221122111212121122121111111111111111111111111", "positions_angstrom": [[4.192, 7.309, 6.162], [10.113, 2.678, 6.838], [5.676, 0.878, 5.04], [3.693, 4.894, 12.086], [7.445, 2.252, 6.545], [6.28, 7.141, 18.836], [2.158, 2.069, 6.316], [2.119, 10.05, 10.534], [2.629, 6.923, 5.934], [9.746, 1.085, 14.742], [1.363, 6.406, 8.262], [2.581, 6.583, 10.374], [7.486, 5.762, 8.496], [6.693, 7.176, 8.383], [5.198, 10.013, 5.859], [7.98, 0.383, 9.615], [8.448, 8.192, 6.295], [7.726, 5.241, 10.006], [9.234, 5.752, 12.211], [10.499, 6.681, 5.894], [5.989, 3.708, 5.172], [3.688, 0.024, 10.702], [1.176, 6.988, 12.944], [3.377, 1.341, 7.112], [1.76, 9.302, 11.922], [1.363, 6.176, 6.634], [8.629, 1.83, 12.067], [5.959, 2.256, 5.922], [1.213, 0.922, 10.365], [1.162, 3.162, 6.998], [6.44, 9.789, 6.88], [6.974, 1.588, 17.747], [1.416, 7.321, 9.571], [8.861, 3.273, 11.325], [8.837, 1.728, 7.142], [5.156, 6.067, 5.802], [8.263, 9.516, 8.698], [6.666, 4.734, 7.542], [5.213, 7.354, 9.0], [8.156, 4.728, 11.501], [4.788, 8.552, 5.256], [2.362, 2.987, 13.317], [4.997, 6.143, 10.084], [4.737, 2.256, 7.022], [6.355, 0.445, 9.935], [1.644, 3.34, 8.553], [6.424, 5.077, 5.948], [5.252, 10.01, 10.742], [8.735, 0.554, 11.033], [3.519, 1.475, 15.221], [9.753, 1.631, 13.218], [8.926, 6.031, 7.813], [8.643, 1.626, 8.75], [3.774, 10.405, 6.528], [2.41, 3.895, 11.991], [2.349, 8.131, 12.872], [4.245, 7.67, 7.759], [7.83, 5.786, 5.447], [5.204, 8.629, 9.946], [1.404, 4.589, 6.311], [0.13, 7.022, 10.506], [0.267, 6.13, 11.873], [8.938, 6.659, 6.302], [8.978, 0.225, 6.53], [9.21, 10.086, 15.02], [2.813, 1.052, 8.609], [7.197, 1.899, 12.73], [2.05, 2.112, 9.589], [2.806, 2.911, 10.764], [3.867, 6.256, 11.244], [3.81, 7.487, 12.323], [8.029, 9.513, 7.088], [2.869, 8.776, 14.228], [10.052, 1.478, 23.474], [4.804, 9.311, 22.373], [1.306, 7.872, 23.898], [6.553, 1.476, 23.475], [1.515, 3.007, 18.257], [10.052, 6.727, 23.473], [4.917, 9.57, 20.18], [3.054, 8.194, 22.081], [8.302, 9.314, 22.376], [3.054, 6.724, 23.47], [4.522, 8.781, 16.473], [1.3, 5.431, 23.84], [1.303, 4.06, 22.372], [10.108, 5.612, 19.738], [8.298, 5.434, 23.847], [6.59, 0.456, 19.73], [3.469, 7.071, 18.965], [8.304, 2.626, 23.9], [10.223, 7.334, 18.323], [6.554, 2.946, 22.085], [5.457, 3.487, 14.801], [8.304, 7.875, 23.901], [4.802, 7.872, 23.899], [8.302, 4.064, 22.374], [3.33, 3.941, 18.439], [8.246, 8.211, 18.642], [7.822, 0.163, 16.427], [8.247, 9.54, 20.264], [3.053, 2.944, 22.08], [4.801, 2.623, 23.899], [4.865, 8.468, 18.367], [8.298, 0.184, 23.849], [10.041, 0.225, 21.889], [6.689, 9.606, 18.097], [7.924, 7.417, 16.699], [1.306, 2.622, 23.898], [3.049, 0.22, 21.888], [2.963, 5.332, 19.804], [8.406, 4.22, 20.165], [4.843, 4.738, 20.336], [3.155, 0.614, 19.738], [4.904, 1.582, 19.537], [3.004, 9.542, 18.489], [7.901, 4.704, 15.179], [1.304, 9.31, 22.372], [10.052, 8.198, 22.085], [6.548, 0.223, 21.889], [1.3, 0.181, 23.842], [4.803, 4.061, 22.372], [3.05, 5.47, 21.887], [6.29, 0.111, 15.192], [1.212, 4.142, 20.194], [6.553, 6.724, 23.474], [6.547, 5.473, 21.887], [6.665, 5.444, 19.775], [1.042, 9.547, 20.201], [1.282, 6.697, 20.344], [4.804, 0.181, 23.844], [1.687, 3.531, 16.197], [6.554, 8.197, 22.085], [10.107, 2.248, 18.292], [10.041, 5.474, 21.888], [8.257, 3.044, 18.392], [10.008, 0.576, 19.704], [10.053, 2.948, 22.085], [3.053, 1.475, 23.472], [1.624, 8.084, 19.017], [4.803, 5.43, 23.843], [6.528, 4.184, 18.215], [1.386, 1.554, 19.891], [8.429, 6.739, 20.01], [1.156, 5.273, 18.083], [5.587, 9.892, 12.305], [10.167, 6.159, 15.548], [4.862, 2.762, 17.21], [0.868, 1.131, 15.082], [2.462, 9.973, 16.176], [2.073, 2.44, 14.954], [5.391, 8.459, 14.333], [9.049, 4.944, 17.756], [0.653, 6.464, 16.904], [5.746, 6.327, 14.439], [6.436, 4.788, 14.195], [5.238, 1.524, 13.493], [1.758, 8.908, 9.394], [1.732, 7.803, 16.881], [9.37, 10.009, 18.03], [2.789, 1.47, 17.799], [1.046, 4.698, 11.714], [8.55, 5.848, 16.282], [8.243, 1.635, 19.967], [8.806, 1.878, 15.826], [6.854, 4.703, 12.466]]}, "run_times": ["melt and quench of 2 cells with the learned potential PET-MAD, 64 runs (166 atoms): 2,904 to 7,029 s each on 4 vCPUs (AMD EPYC, Intel Xeon).", "r²SCAN relaxation, 128 runs (166 atoms): 100 to 1,535 s each on 16 vCPUs (AMD EPYC, Intel Xeon).", "HSE06 single point, 4 runs (166 atoms): 404 to 807 s each on 16 vCPUs (AMD EPYC, Intel Xeon)."]}